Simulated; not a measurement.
{"material": "YAg on Si(001)", "family": "metallic compounds on silicon and germanium", "design": {"semiconductor": "Si", "face": "(001)", "contact": "YAg"}, "name": "YAg on Si(001)", "semiconductor": "Si", "semiconductor_face": "(001)", "contact": "YAg", "contact_structure": "relaxed from COD 1509564", "contact_space_group": "Pm-3m", "spin": "none, so any magnetic order is left out", "terminating_element": null, "segregated_element": null, "method": "Periodic cells of alternating semiconductor and contact, each with two interfaces and its own orientation of the contact, which takes the strain. The learned potential PET-MAD chose each cell's endings and arrangement. Our DFT code then relaxed all but the semiconductor's middle in r²SCAN (PAW, 480 eV). A barrier joins r²SCAN's Fermi level to the bulk's HSE06 band edges through the electrostatic potential in that middle, with spin–orbit coupling in the valence edge. It and the interface energy are means of the cell's two interfaces. The interface energy is against the bulk semiconductor and the strained contact, whose strain energy is the learned potential's, at the chemical potentials given, which are in the middle of any range that is left free, and against the pure element for any added atoms. That with no reservoir has each cell at the potentials that favour it least, of those that the two crystals allow. A relaxation has settled once its forces are under 0.12 eV/Å and the next step promises under 0.03 eV, or once they are under 0.35 eV/Å and two steps have gained under 0.03 eV.", "check_against_measurements": {"summary": "This method failed its comparison with measurements on such contacts. Against published barriers of 12 compound contacts on Si and Ge, half of them sputtered nitrides and most with one reading, it was 0.30 eV off (root mean square). The difference between two contacts was 0.36 eV off, which is worse than the 0.26 eV of predicting none, and had the right sign in only 7 of 18 pairs that differ by 0.2 eV or more. Three of the nitrides, including the worst miss, had an amorphous layer at the interface, which the calculation lacks, but it fails without them too. SiGe and interface energies are unchecked. So these values are this method's, and aren't known to be a real contact's.", "properties": {}}, "notes": ["every interface is clean and at 0 K; the search lets the outer 3 to 4 Å of each crystal mix, which for a reactive metal can take up most or all of the contact, as that may be only 11 Å thick", "the search is short and can miss the lowest arrangement, and the barriers have no image lowering or band bending", "the k-mesh is shifted to leave out the zone's centre, so states at a band's very edge aren't sampled; a negative barrier means that the Fermi level lies in the band, and its size is rough", "VASP supplied the band edges' small steps from the k-mesh to the true extrema, and the spin–orbit shift"], "caution": "Some of these results are doubtful; see the notes after them.", "electron_barrier_eV": 0.08, "hole_barrier_eV": 1.04, "hse06_band_gap_eV": 1.12, "interface_energy_J_per_m2": -0.34, "interface_energy_with_no_reservoir_J_per_m2": -0.2, "values_are": "means over the cells", "cells_without_a_result": 0, "barrier_standard_error_eV": 0.07, "barrier_standard_error_is": "from the 0.14 eV by which such a contact's cells usually scatter", "chemical_potentials_against_the_elements_eV": {"Si": 0.0, "Y": -0.34, "Ag": -0.34}, "cells": [{"contact_face": "(210)", "contact_strains_percent": [6.1, -5.1], "area_angstrom2": 59.2, "formula": "Ag15Si65Y18", "electron_barrier_eV": 0.07, "hole_barrier_eV": 1.05, "interface_energy_J_per_m2": -0.52, "k_mesh": [4, 4, 1], "largest_force_eV_per_angstrom": 0.056, "relaxation_settled": true, "thickest_mixed_layer_angstrom": 3.1, "contact_atoms": 33, "contact_atoms_over_3.6_angstrom_from_the_semiconductors": 10, "structure_from_the_learned_potential": {"lattice_angstrom": [[7.693, 0.0, 0.0], [0.0, 7.693, 0.0], [3.839, -1.073, 34.806]], "species": ["Y", "Y", "Ag", "Ag", "Ag", "Ag", "Si", "Y", "Y", "Si", "Y", "Y", "Ag", "Si", "Si", "Y", "Si", "Si", "Si", "Si", "Si", "Si", "Si", "Si", "Si", "Si", "Si", "Si", "Si", "Si", "Si", "Si", "Si", "Si", "Si", "Si", "Si", "Si", "Si", "Si", "Si", "Si", "Si", "Si", "Si", "Si", "Si", "Si", "Si", "Si", "Si", "Si", "Si", "Si", "Si", "Si", "Si", "Si", "Si", "Si", "Si", "Si", "Si", "Si", "Si", "Si", "Si", "Si", "Si", "Si", "Si", "Si", "Y", "Si", "Si", "Si", "Y", "Y", "Y", "Si", "Y", "Si", "Ag", "Ag", "Ag", "Ag", "Y", "Y", "Ag", "Ag", "Y", "Y", "Ag", "Ag", "Y", "Y", "Ag", "Ag"], "cartesian_positions_angstrom": [[1.894, 4.411, -14.682], [5.802, 4.408, -14.694], [3.849, 6.78, -14.913], [7.697, 6.787, -14.83], [7.689, 2.844, -12.856], [3.846, 2.771, -12.844], [3.849, 5.466, -12.751], [1.929, 0.262, -12.782], [5.769, 0.261, -12.787], [7.697, 5.704, -12.374], [5.747, 4.161, -10.913], [1.949, 4.161, -10.909], [3.856, 6.82, -10.657], [7.697, 1.845, -10.5], [3.852, 1.69, -10.457], [7.692, 6.855, -9.598], [5.783, 1.83, -9.002], [1.92, 1.832, -9.002], [5.089, 5.796, -8.64], [2.606, 5.802, -8.643], [5.741, 3.785, -7.551], [1.959, 3.789, -7.55], [5.733, 0.035, -7.429], [1.966, 0.038, -7.429], [3.849, 3.792, -6.134], [3.85, 0.043, -6.057], [0.003, 3.859, -6.19], [0.002, -0.006, -6.113], [3.846, 5.77, -4.76], [3.846, 1.923, -4.76], [0.0, 5.77, -4.76], [0.0, 1.923, -4.76], [5.77, 1.923, -3.4], [5.77, 5.77, -3.4], [1.923, 1.923, -3.4], [1.923, 5.77, -3.4], [5.77, 3.846, -2.04], [5.77, 7.693, -2.04], [1.923, 3.846, -2.04], [1.923, 7.693, -2.04], [0.0, 0.0, -0.68], [0.0, 3.846, -0.68], [3.846, 0.0, -0.68], [3.846, 3.846, -0.68], [0.0, 1.923, 0.68], [0.0, 5.77, 0.68], [3.846, 1.923, 0.68], [3.846, 5.77, 0.68], [1.923, 5.77, 2.04], [1.923, 1.923, 2.04], [5.77, 5.77, 2.04], [5.77, 1.923, 2.04], [1.923, 7.693, 3.4], [1.923, 3.846, 3.4], [5.77, 7.693, 3.4], [5.77, 3.846, 3.4], [3.846, 3.846, 4.76], [3.846, 0.0, 4.76], [0.0, 3.846, 4.76], [0.0, 0.0, 4.76], [3.846, 5.767, 6.177], [3.845, 1.927, 6.122], [7.69, 5.823, 6.141], [7.691, 1.875, 6.056], [5.809, 1.858, 7.434], [1.88, 1.857, 7.433], [5.786, 5.834, 7.536], [1.904, 5.833, 7.534], [6.495, 3.796, 8.606], [1.193, 3.793, 8.603], [1.937, 0.07, 9.004], [5.752, 0.07, 9.005], [3.842, 2.686, 9.562], [7.69, 7.88, 10.441], [3.842, 0.005, 10.498], [7.688, 2.758, 10.612], [1.882, 5.332, 10.857], [5.793, 5.334, 10.856], [1.95, 1.544, 12.693], [3.839, 3.83, 12.344], [5.726, 1.538, 12.686], [7.682, 3.92, 12.621], [3.83, 6.633, 12.807], [-0.009, 6.749, 12.783], [3.845, 2.701, 14.769], [7.672, 2.667, 14.814], [5.736, 5.07, 14.616], [1.935, 5.065, 14.622], [3.85, 7.561, 15.439], [7.68, 7.535, 15.482], [1.925, 1.911, 16.889], [5.745, 1.92, 16.908], [3.826, 4.22, 17.351], [7.703, 4.241, 17.309], [1.944, 6.53, 17.84], [5.744, 6.518, 17.836], [3.846, 0.856, 19.315], [7.684, 0.848, 19.282]]}, "structure_relaxed_in_r2scan": {"lattice_angstrom": [[7.693, 0.0, 0.0], [0.0, 7.693, 0.0], [3.842, -1.1, 34.814]], "species": ["Y", "Y", "Ag", "Ag", "Ag", "Ag", "Si", "Y", "Y", "Si", "Y", "Y", "Ag", "Si", "Si", "Y", "Si", "Si", "Si", "Si", "Si", "Si", "Si", "Si", "Si", "Si", "Si", "Si", "Si", "Si", "Si", "Si", "Si", "Si", "Si", "Si", "Si", "Si", "Si", "Si", "Si", "Si", "Si", "Si", "Si", "Si", "Si", "Si", "Si", "Si", "Si", "Si", "Si", "Si", "Si", "Si", "Si", "Si", "Si", "Si", "Si", "Si", "Si", "Si", "Si", "Si", "Si", "Si", "Si", "Si", "Si", "Si", "Y", "Si", "Si", "Si", "Y", "Y", "Y", "Si", "Y", "Si", "Ag", "Ag", "Ag", "Ag", "Y", "Y", "Ag", "Ag", "Y", "Y", "Ag", "Ag", "Y", "Y", "Ag", "Ag"], "cartesian_positions_angstrom": [[1.895, 4.4, -14.709], [5.799, 4.399, -14.717], [3.847, 6.764, -14.912], [7.694, 6.772, -14.855], [7.691, 2.84, -12.894], [3.852, 2.779, -12.829], [3.849, 5.46, -12.745], [1.924, 0.266, -12.83], [5.773, 0.263, -12.829], [7.696, 5.702, -12.435], [5.76, 4.169, -10.936], [1.937, 4.168, -10.938], [3.849, 6.849, -10.661], [7.695, 1.841, -10.559], [3.849, 1.699, -10.481], [7.696, 6.887, -9.677], [5.778, 1.844, -9.03], [1.919, 1.843, -9.029], [5.101, 5.814, -8.65], [2.596, 5.812, -8.651], [5.73, 3.79, -7.555], [1.967, 3.79, -7.556], [5.74, 0.055, -7.445], [1.955, 0.054, -7.445], [3.848, 3.791, -6.127], [3.847, 0.039, -6.069], [0.002, 3.86, -6.195], [0.001, -0.005, -6.107], [3.846, 5.77, -4.76], [3.846, 1.923, -4.76], [0.0, 5.77, -4.76], [0.0, 1.923, -4.76], [5.77, 1.923, -3.4], [5.77, 5.77, -3.4], [1.923, 1.923, -3.4], [1.923, 5.77, -3.4], [5.77, 3.846, -2.04], [5.77, 7.693, -2.04], [1.923, 3.846, -2.04], [1.923, 7.693, -2.04], [0.0, 0.0, -0.68], [0.0, 3.846, -0.68], [3.846, 0.0, -0.68], [3.846, 3.846, -0.68], [0.0, 1.923, 0.68], [0.0, 5.77, 0.68], [3.846, 1.923, 0.68], [3.846, 5.77, 0.68], [1.923, 5.77, 2.04], [1.923, 1.923, 2.04], [5.77, 5.77, 2.04], [5.77, 1.923, 2.04], [1.923, 7.693, 3.4], [1.923, 3.846, 3.4], [5.77, 7.693, 3.4], [5.77, 3.846, 3.4], [3.846, 3.846, 4.76], [3.846, 0.0, 4.76], [0.0, 3.846, 4.76], [0.0, 0.0, 4.76], [3.845, 5.769, 6.172], [3.846, 1.928, 6.133], [7.691, 5.824, 6.132], [7.691, 1.882, 6.064], [5.82, 1.842, 7.461], [1.87, 1.841, 7.459], [5.794, 5.82, 7.535], [1.894, 5.818, 7.533], [6.499, 3.788, 8.652], [1.193, 3.788, 8.65], [1.936, 0.052, 9.035], [5.75, 0.054, 9.037], [3.843, 2.688, 9.598], [7.69, 7.89, 10.5], [3.841, 0.019, 10.55], [7.685, 2.698, 10.634], [1.883, 5.366, 10.878], [5.797, 5.368, 10.879], [1.952, 1.54, 12.675], [3.84, 3.822, 12.343], [5.725, 1.534, 12.672], [7.685, 3.953, 12.598], [3.835, 6.641, 12.853], [-0.003, 6.758, 12.81], [3.843, 2.684, 14.747], [7.68, 2.64, 14.764], [5.737, 5.048, 14.644], [1.939, 5.046, 14.651], [3.843, 7.544, 15.474], [7.681, 7.52, 15.481], [1.918, 1.929, 16.848], [5.759, 1.933, 16.857], [3.833, 4.215, 17.331], [7.695, 4.235, 17.282], [1.926, 6.491, 17.875], [5.758, 6.484, 17.869], [3.848, 0.814, 19.301], [7.681, 0.801, 19.331]]}}, {"contact_face": "(110)", "contact_strains_percent": [0.7, -5.1], "area_angstrom2": 88.8, "formula": "Ag30Si98Y34", "electron_barrier_eV": 0.07, "hole_barrier_eV": 1.05, "interface_energy_J_per_m2": -0.24, "rough_electron_barriers_at_the_semiconductors_upper_and_lower_faces_from_the_field_in_its_middle_eV": [0.17, -0.04], "k_mesh": [4, 4, 1], "largest_force_eV_per_angstrom": 0.048, "relaxation_settled": true, "thickest_mixed_layer_angstrom": 3.1, "contact_atoms": 64, "contact_atoms_over_3.6_angstrom_from_the_semiconductors": 31, "structure_from_the_learned_potential": {"lattice_angstrom": [[3.846, 7.693, 0.0], [-7.693, 7.693, 0.0], [-2.902, -0.621, 38.718]], "species": ["Ag", "Y", "Ag", "Ag", "Ag", "Ag", "Y", "Y", "Y", "Y", "Ag", "Ag", "Si", "Ag", "Ag", "Y", "Ag", "Si", "Si", "Y", "Y", "Y", "Y", "Y", "Y", "Si", "Si", "Si", "Si", "Si", "Si", "Si", "Si", "Si", "Si", "Si", "Si", "Si", "Si", "Si", "Si", "Si", "Si", "Si", "Si", "Si", "Si", "Si", "Si", "Si", "Si", "Si", "Si", "Si", "Si", "Si", "Si", "Si", "Si", "Si", "Si", "Si", "Si", "Si", "Si", "Si", "Si", "Si", "Si", "Si", "Si", "Si", "Si", "Si", "Si", "Si", "Si", "Si", "Si", "Si", "Si", "Si", "Si", "Si", "Si", "Si", "Si", "Si", "Si", "Si", "Si", "Si", "Si", "Si", "Si", "Si", "Si", "Si", "Si", "Si", "Si", "Si", "Si", "Si", "Si", "Si", "Si", "Si", "Si", "Si", "Si", "Si", "Si", "Si", "Si", "Y", "Y", "Si", "Y", "Si", "Si", "Y", "Ag", "Y", "Y", "Y", "Ag", "Si", "Ag", "Si", "Ag", "Ag", "Ag", "Ag", "Ag", "Y", "Ag", "Y", "Y", "Y", "Ag", "Y", "Y", "Ag", "Y", "Ag", "Y", "Ag", "Y", "Ag", "Y", "Ag", "Y", "Ag", "Y", "Ag", "Y", "Ag", "Y", "Ag", "Y", "Ag"], "cartesian_positions_angstrom": [[-4.73, 14.705, -16.618], [0.236, 8.423, -16.544], [-5.868, 7.791, -16.226], [-2.204, 10.12, -15.84], [-3.277, 3.84, -15.99], [-0.874, 5.558, -16.323], [-0.452, 2.365, -15.813], [-5.979, 12.796, -14.655], [-3.056, 7.403, -14.858], [-5.932, 5.152, -14.757], [3.766, 7.566, -14.081], [-5.591, 9.686, -14.252], [-0.229, 7.214, -13.918], [-1.432, 4.792, -13.693], [-3.207, 10.229, -13.125], [0.098, 10.095, -13.431], [-0.315, 2.335, -12.819], [-3.93, 13.186, -12.49], [-3.772, 5.46, -12.63], [-1.878, 7.65, -11.541], [-5.72, 7.686, -11.804], [1.865, 3.805, -11.121], [1.818, 7.585, -11.669], [-1.878, 11.647, -10.959], [-1.911, 3.88, -10.832], [-3.846, 9.529, -10.367], [0.009, 9.526, -10.371], [0.004, 1.719, -10.284], [-3.865, 13.637, -10.163], [0.012, 5.865, -10.188], [-3.829, 5.958, -10.182], [-1.933, 9.532, -8.904], [-5.742, 9.531, -8.887], [-5.76, 5.87, -8.81], [1.894, 5.826, -8.795], [1.918, 9.489, -8.871], [-1.874, 5.871, -8.763], [-1.919, 11.52, -7.557], [-1.926, 3.814, -7.539], [-5.757, 11.505, -7.54], [-5.77, 7.725, -7.412], [1.925, 7.692, -7.399], [-1.93, 7.739, -7.4], [3.85, 7.701, -6.081], [0.008, 3.84, -6.165], [-0.001, 7.699, -6.08], [-0.002, 11.532, -6.164], [-3.853, 7.7, -6.08], [-3.839, 11.532, -6.164], [0.0, 1.923, -4.76], [0.0, 5.77, -4.76], [0.0, 9.616, -4.76], [-3.846, 5.77, -4.76], [-3.846, 9.616, -4.76], [-3.846, 13.462, -4.76], [-1.923, 13.462, -3.4], [-5.77, 9.616, -3.4], [1.923, 5.77, -3.4], [1.923, 9.616, -3.4], [-1.923, 5.77, -3.4], [-1.923, 9.616, -3.4], [-5.77, 7.693, -2.04], [-5.77, 11.539, -2.04], [1.923, 7.693, -2.04], [-1.923, 3.846, -2.04], [-1.923, 7.693, -2.04], [-1.923, 11.539, -2.04], [0.0, 11.539, -0.68], [-3.846, 7.693, -0.68], [-3.846, 11.539, -0.68], [3.846, 7.693, -0.68], [0.0, 3.846, -0.68], [0.0, 7.693, -0.68], [-3.846, 5.77, 0.68], [-3.846, 9.616, 0.68], [-3.846, 13.462, 0.68], [0.0, 1.923, 0.68], [0.0, 5.77, 0.68], [0.0, 9.616, 0.68], [1.923, 9.616, 2.04], [-1.923, 5.77, 2.04], [-1.923, 9.616, 2.04], [-1.923, 13.462, 2.04], [-5.77, 9.616, 2.04], [1.923, 5.77, 2.04], [-1.923, 3.846, 3.4], [-1.923, 7.693, 3.4], [-1.923, 11.539, 3.4], [-5.77, 7.693, 3.4], [-5.77, 11.539, 3.4], [1.923, 7.693, 3.4], [3.846, 7.693, 4.76], [0.0, 3.846, 4.76], [0.0, 7.693, 4.76], [0.0, 11.539, 4.76], [-3.846, 7.693, 4.76], [-3.846, 11.539, 4.76], [-0.003, 1.923, 6.123], [0.062, 5.775, 6.117], [-0.013, 9.599, 6.124], [-3.859, 5.772, 6.079], [-3.876, 9.629, 6.162], [-3.871, 13.455, 6.097], [-5.789, 5.794, 7.38], [-1.919, 5.754, 7.375], [1.908, 9.516, 7.472], [-5.817, 9.666, 7.547], [-1.917, 9.728, 7.522], [1.975, 5.719, 7.552], [-5.883, 7.643, 8.818], [-1.824, 3.763, 8.762], [-1.944, 7.687, 8.854], [2.004, 7.671, 8.994], [-1.952, 11.776, 8.942], [1.899, 3.808, 9.034], [-0.066, 5.731, 9.617], [-3.74, 9.796, 9.912], [-3.604, 4.74, 9.936], [-0.124, 9.68, 10.079], [-3.934, 7.033, 9.964], [-3.783, 14.883, 10.32], [-0.212, 2.459, 11.054], [1.249, 7.451, 11.574], [-5.009, 12.264, 11.834], [-5.578, 5.457, 11.869], [-2.033, 7.404, 12.186], [-2.744, 4.344, 12.374], [-2.152, 10.303, 12.29], [-5.367, 8.759, 12.343], [-0.098, 5.091, 12.464], [-3.972, 15.17, 12.795], [0.263, 9.441, 13.15], [1.035, 3.256, 14.106], [-3.976, 6.597, 14.392], [-1.424, 1.832, 14.898], [1.33, 6.737, 14.522], [-3.593, 12.955, 14.658], [-3.78, 9.765, 14.541], [-0.947, 11.418, 14.937], [-1.488, 4.84, 15.053], [-1.389, 8.061, 15.133], [-6.532, 8.043, 15.299], [-0.408, 2.627, 17.749], [2.829, 7.248, 17.181], [-2.93, 7.331, 17.544], [-3.292, 4.346, 17.571], [-5.298, 11.767, 16.845], [-5.473, 8.797, 17.963], [0.378, 8.99, 17.294], [-0.087, 5.933, 17.486], [-6.233, 5.648, 17.916], [-2.47, 10.303, 17.382], [-1.632, 4.854, 20.134], [-2.109, 1.605, 20.072], [-4.211, 10.448, 20.11], [-4.392, 6.6, 20.087], [1.864, 6.076, 19.813], [0.767, 3.62, 21.562], [-0.887, 11.024, 20.048], [-0.814, 7.849, 19.801], [-6.924, 8.413, 20.582], [-3.046, 13.13, 21.138]]}, "structure_relaxed_in_r2scan": {"lattice_angstrom": [[3.846, 7.693, 0.0], [-7.693, 7.693, 0.0], [-2.899, -0.585, 38.686]], "species": ["Ag", "Y", "Ag", "Ag", "Ag", "Ag", "Y", "Y", "Y", "Y", "Ag", "Ag", "Si", "Ag", "Ag", "Y", "Ag", "Si", "Si", "Y", "Y", "Y", "Y", "Y", "Y", "Si", "Si", "Si", "Si", "Si", "Si", "Si", "Si", "Si", "Si", "Si", "Si", "Si", "Si", "Si", "Si", "Si", "Si", "Si", "Si", "Si", "Si", "Si", "Si", "Si", "Si", "Si", "Si", "Si", "Si", "Si", "Si", "Si", "Si", "Si", "Si", "Si", "Si", "Si", "Si", "Si", "Si", "Si", "Si", "Si", "Si", "Si", "Si", "Si", "Si", "Si", "Si", "Si", "Si", "Si", "Si", "Si", "Si", "Si", "Si", "Si", "Si", "Si", "Si", "Si", "Si", "Si", "Si", "Si", "Si", "Si", "Si", "Si", "Si", "Si", "Si", "Si", "Si", "Si", "Si", "Si", "Si", "Si", "Si", "Si", "Si", "Si", "Si", "Si", "Si", "Y", "Y", "Si", "Y", "Si", "Si", "Y", "Ag", "Y", "Y", "Y", "Ag", "Si", "Ag", "Si", "Ag", "Ag", "Ag", "Ag", "Ag", "Y", "Ag", "Y", "Y", "Y", "Ag", "Y", "Y", "Ag", "Y", "Ag", "Y", "Ag", "Y", "Ag", "Y", "Ag", "Y", "Ag", "Y", "Ag", "Y", "Ag", "Y", "Ag", "Y", "Ag"], "cartesian_positions_angstrom": [[-4.765, 14.694, -16.581], [0.225, 8.41, -16.566], [-5.874, 7.814, -16.213], [-2.249, 10.084, -15.826], [-3.3, 3.846, -15.978], [-0.847, 5.534, -16.314], [-0.443, 2.366, -15.8], [-5.999, 12.809, -14.613], [-3.065, 7.346, -14.892], [-5.927, 5.135, -14.735], [3.813, 7.551, -14.074], [-5.554, 9.671, -14.229], [-0.263, 7.199, -13.94], [-1.438, 4.796, -13.692], [-3.155, 10.129, -13.095], [0.139, 10.098, -13.433], [-0.294, 2.347, -12.822], [-3.929, 13.185, -12.498], [-3.779, 5.412, -12.634], [-1.885, 7.65, -11.541], [-5.686, 7.702, -11.788], [1.888, 3.802, -11.125], [1.818, 7.596, -11.683], [-1.888, 11.642, -10.938], [-1.919, 3.881, -10.836], [-3.848, 9.54, -10.329], [0.008, 9.524, -10.392], [-0.004, 1.719, -10.27], [-3.862, 13.676, -10.195], [0.018, 5.861, -10.18], [-3.838, 5.985, -10.205], [-1.917, 9.529, -8.901], [-5.761, 9.54, -8.874], [-5.757, 5.877, -8.82], [1.905, 5.824, -8.802], [1.911, 9.498, -8.865], [-1.901, 5.864, -8.772], [-1.924, 11.522, -7.56], [-1.926, 3.818, -7.528], [-5.761, 11.51, -7.531], [-5.772, 7.726, -7.418], [1.925, 7.691, -7.408], [-1.925, 7.734, -7.409], [3.848, 7.699, -6.082], [0.001, 3.844, -6.161], [0.0, 7.696, -6.082], [-0.006, 11.534, -6.168], [-3.851, 7.698, -6.085], [-3.836, 11.534, -6.164], [0.0, 1.923, -4.76], [0.0, 5.77, -4.76], [0.0, 9.616, -4.76], [-3.846, 5.77, -4.76], [-3.846, 9.616, -4.76], [-3.846, 13.462, -4.76], [-1.923, 13.462, -3.4], [-5.77, 9.616, -3.4], [1.923, 5.77, -3.4], [1.923, 9.616, -3.4], [-1.923, 5.77, -3.4], [-1.923, 9.616, -3.4], [-5.77, 7.693, -2.04], [-5.77, 11.539, -2.04], [1.923, 7.693, -2.04], [-1.923, 3.846, -2.04], [-1.923, 7.693, -2.04], [-1.923, 11.539, -2.04], [0.0, 11.539, -0.68], [-3.846, 7.693, -0.68], [-3.846, 11.539, -0.68], [3.846, 7.693, -0.68], [0.0, 3.846, -0.68], [0.0, 7.693, -0.68], [-3.846, 5.77, 0.68], [-3.846, 9.616, 0.68], [-3.846, 13.462, 0.68], [0.0, 1.923, 0.68], [0.0, 5.77, 0.68], [0.0, 9.616, 0.68], [1.923, 9.616, 2.04], [-1.923, 5.77, 2.04], [-1.923, 9.616, 2.04], [-1.923, 13.462, 2.04], [-5.77, 9.616, 2.04], [1.923, 5.77, 2.04], [-1.923, 3.846, 3.4], [-1.923, 7.693, 3.4], [-1.923, 11.539, 3.4], [-5.77, 7.693, 3.4], [-5.77, 11.539, 3.4], [1.923, 7.693, 3.4], [3.846, 7.693, 4.76], [0.0, 3.846, 4.76], [0.0, 7.693, 4.76], [0.0, 11.539, 4.76], [-3.846, 7.693, 4.76], [-3.846, 11.539, 4.76], [-0.012, 1.923, 6.114], [0.062, 5.777, 6.114], [-0.017, 9.6, 6.126], [-3.85, 5.763, 6.087], [-3.882, 9.631, 6.152], [-3.858, 13.454, 6.095], [-5.78, 5.764, 7.386], [-1.908, 5.748, 7.39], [1.913, 9.52, 7.46], [-5.825, 9.668, 7.522], [-1.927, 9.721, 7.513], [1.987, 5.746, 7.535], [-5.879, 7.633, 8.774], [-1.809, 3.745, 8.795], [-1.927, 7.674, 8.888], [1.998, 7.689, 8.989], [-1.99, 11.762, 8.981], [1.919, 3.818, 9.008], [-0.044, 5.725, 9.632], [-3.78, 9.746, 9.863], [-3.646, 4.717, 9.926], [-0.123, 9.649, 10.063], [-3.947, 6.987, 9.933], [-3.771, 14.934, 10.28], [-0.279, 2.47, 11.108], [1.23, 7.43, 11.611], [-4.942, 12.218, 11.81], [-5.518, 5.496, 11.922], [-2.064, 7.395, 12.182], [-2.769, 4.354, 12.405], [-2.219, 10.333, 12.253], [-5.371, 8.818, 12.369], [-0.077, 5.088, 12.481], [-3.96, 15.133, 12.777], [0.223, 9.439, 13.152], [1.062, 3.322, 14.171], [-3.982, 6.622, 14.44], [-1.446, 1.872, 14.871], [1.339, 6.73, 14.535], [-3.575, 12.963, 14.632], [-3.774, 9.766, 14.583], [-0.966, 11.429, 14.954], [-1.52, 4.886, 15.065], [-1.401, 8.049, 15.16], [-6.567, 8.069, 15.289], [-0.394, 2.669, 17.692], [2.834, 7.293, 17.226], [-2.906, 7.329, 17.577], [-3.296, 4.361, 17.573], [-5.273, 11.826, 16.856], [-5.446, 8.834, 17.944], [0.368, 9.014, 17.28], [-0.086, 5.942, 17.489], [-6.223, 5.647, 17.892], [-2.459, 10.296, 17.401], [-1.626, 4.839, 20.123], [-2.089, 1.638, 20.045], [-4.221, 10.476, 20.12], [-4.459, 6.62, 20.089], [1.838, 6.083, 19.833], [0.728, 3.601, 21.572], [-0.882, 11.042, 20.053], [-0.779, 7.883, 19.796], [-6.931, 8.437, 20.529], [-3.079, 13.148, 21.099]]}}, {"contact_face": "(110)", "contact_strains_percent": [6.1, 0.1], "area_angstrom2": 59.2, "formula": "Ag17Si68Y19", "electron_barrier_eV": 0.08, "hole_barrier_eV": 1.04, "interface_energy_J_per_m2": -0.28, "rough_electron_barriers_at_the_semiconductors_upper_and_lower_faces_from_the_field_in_its_middle_eV": [0.2, -0.04], "k_mesh": [6, 4, 1], "largest_force_eV_per_angstrom": 0.056, "relaxation_settled": true, "thickest_mixed_layer_angstrom": 4.0, "contact_atoms": 36, "contact_atoms_over_3.6_angstrom_from_the_semiconductors": 10, "structure_from_the_learned_potential": {"lattice_angstrom": [[3.846, 3.846, 0.0], [-7.693, 7.693, 0.0], [0.781, 0.615, 36.996]], "species": ["Ag", "Si", "Y", "Y", "Y", "Ag", "Ag", "Ag", "Ag", "Si", "Y", "Y", "Y", "Y", "Si", "Si", "Si", "Si", "Si", "Si", "Si", "Si", "Si", "Si", "Si", "Si", "Si", "Si", "Si", "Si", "Si", "Si", "Si", "Si", "Si", "Si", "Si", "Si", "Si", "Si", "Si", "Si", "Si", "Si", "Si", "Si", "Si", "Si", "Si", "Si", "Si", "Si", "Si", "Si", "Si", "Si", "Si", "Si", "Si", "Si", "Si", "Si", "Si", "Si", "Si", "Si", "Si", "Si", "Si", "Si", "Si", "Si", "Si", "Si", "Si", "Si", "Si", "Si", "Y", "Ag", "Y", "Y", "Si", "Si", "Ag", "Ag", "Y", "Y", "Ag", "Y", "Ag", "Ag", "Y", "Ag", "Y", "Ag", "Y", "Ag", "Y", "Ag", "Y", "Ag", "Y", "Ag"], "cartesian_positions_angstrom": [[-1.971, 7.277, -16.345], [-4.132, 9.485, -16.314], [-1.927, 4.346, -16.087], [0.649, 1.899, -16.02], [-5.1, 6.444, -16.125], [1.268, 5.054, -15.991], [-3.551, 8.026, -14.154], [-3.876, 11.121, -14.329], [-0.334, 7.915, -14.213], [0.043, 3.857, -13.943], [1.945, 5.813, -12.95], [-1.912, 5.768, -12.73], [-5.868, 9.498, -12.638], [-5.71, 5.891, -12.374], [3.704, 3.827, -11.648], [0.007, 3.849, -11.566], [-3.781, 3.821, -11.62], [-3.784, 7.748, -11.551], [-0.045, 1.887, -10.212], [0.023, 5.784, -10.206], [-3.774, 5.755, -10.174], [-3.881, 9.661, -10.158], [-5.753, 5.788, -8.862], [1.884, 1.921, -8.836], [1.919, 5.77, -8.818], [-1.882, 5.76, -8.816], [-1.918, 7.703, -7.497], [-5.765, 7.696, -7.485], [1.917, 3.843, -7.478], [-1.921, 3.842, -7.465], [0.002, -0.004, -6.125], [0.002, 3.846, -6.113], [-0.003, 7.697, -6.121], [-3.841, 7.696, -6.128], [0.0, 1.923, -4.76], [0.0, 5.77, -4.76], [-3.846, 5.77, -4.76], [-3.846, 9.616, -4.76], [-5.77, 5.77, -3.4], [1.923, 1.923, -3.4], [-1.923, 1.923, -3.4], [-1.923, 5.77, -3.4], [-5.77, 7.693, -2.04], [1.923, 3.846, -2.04], [-1.923, 3.846, -2.04], [-1.923, 7.693, -2.04], [0.0, 7.693, -0.68], [-3.846, 7.693, -0.68], [0.0, 0.0, -0.68], [0.0, 3.846, -0.68], [-3.846, 5.77, 0.68], [-3.846, 9.616, 0.68], [0.0, 1.923, 0.68], [0.0, 5.77, 0.68], [-1.923, 1.923, 2.04], [-1.923, 5.77, 2.04], [-1.923, 9.616, 2.04], [-5.77, 9.616, 2.04], [-1.923, 3.846, 3.4], [-1.923, 7.693, 3.4], [-5.77, 7.693, 3.4], [1.923, 3.846, 3.4], [0.0, 0.0, 4.76], [0.0, 3.846, 4.76], [-3.846, 3.846, 4.76], [-3.846, 7.693, 4.76], [-0.016, 1.911, 6.106], [0.015, 5.786, 6.109], [-3.865, 5.771, 6.116], [-3.858, 9.608, 6.126], [-1.926, 5.799, 7.438], [-1.922, 1.954, 7.492], [1.9, 1.916, 7.486], [-1.945, 9.62, 7.515], [-1.635, 3.966, 8.833], [1.819, 3.834, 8.836], [-1.924, 7.676, 8.855], [-5.874, 7.696, 8.903], [-3.93, 5.842, 10.124], [0.345, 6.62, 10.014], [-0.182, 1.914, 10.106], [-3.948, 9.566, 10.243], [-1.766, 7.481, 11.249], [-5.97, 7.708, 11.315], [1.418, 4.216, 11.284], [-1.334, 4.693, 11.342], [0.641, 6.722, 13.094], [-1.88, 9.429, 13.347], [-5.072, 8.972, 13.384], [-0.453, 0.455, 13.437], [-2.616, 6.202, 13.398], [0.004, 3.482, 13.55], [1.314, 2.378, 16.014], [-3.303, 10.645, 15.909], [-1.335, 4.885, 15.861], [1.893, 5.598, 15.777], [-3.886, 7.484, 15.828], [-0.605, 7.891, 15.703], [3.366, 4.301, 18.538], [-4.94, 8.866, 18.412], [0.716, 6.836, 18.406], [0.06, 3.694, 18.451], [-1.893, 9.311, 18.164], [-2.531, 6.239, 18.431]]}, "structure_relaxed_in_r2scan": {"lattice_angstrom": [[3.846, 3.846, 0.0], [-7.693, 7.693, 0.0], [0.673, 0.569, 36.98]], "species": ["Ag", "Si", "Y", "Y", "Y", "Ag", "Ag", "Ag", "Ag", "Si", "Y", "Y", "Y", "Y", "Si", "Si", "Si", "Si", "Si", "Si", "Si", "Si", "Si", "Si", "Si", "Si", "Si", "Si", "Si", "Si", "Si", "Si", "Si", "Si", "Si", "Si", "Si", "Si", "Si", "Si", "Si", "Si", "Si", "Si", "Si", "Si", "Si", "Si", "Si", "Si", "Si", "Si", "Si", "Si", "Si", "Si", "Si", "Si", "Si", "Si", "Si", "Si", "Si", "Si", "Si", "Si", "Si", "Si", "Si", "Si", "Si", "Si", "Si", "Si", "Si", "Si", "Si", "Si", "Y", "Ag", "Y", "Y", "Si", "Si", "Ag", "Ag", "Y", "Y", "Ag", "Y", "Ag", "Ag", "Y", "Ag", "Y", "Ag", "Y", "Ag", "Y", "Ag", "Y", "Ag", "Y", "Ag"], "cartesian_positions_angstrom": [[-1.918, 7.266, -16.33], [-4.039, 9.468, -16.357], [-1.931, 4.33, -16.13], [0.765, 1.889, -15.99], [-5.036, 6.434, -16.11], [1.216, 5.027, -16.005], [-3.582, 8.11, -14.155], [-3.872, 11.091, -14.34], [-0.318, 7.937, -14.193], [-0.001, 3.83, -13.958], [1.909, 5.796, -12.921], [-1.93, 5.765, -12.73], [-5.882, 9.508, -12.559], [-5.719, 5.916, -12.383], [3.698, 3.829, -11.622], [-0.023, 3.852, -11.582], [-3.801, 3.817, -11.602], [-3.79, 7.761, -11.555], [-0.066, 1.896, -10.207], [0.013, 5.785, -10.205], [-3.779, 5.765, -10.192], [-3.887, 9.655, -10.148], [-5.756, 5.792, -8.863], [1.878, 1.913, -8.833], [1.903, 5.766, -8.82], [-1.892, 5.762, -8.821], [-1.922, 7.708, -7.501], [-5.766, 7.69, -7.484], [1.912, 3.839, -7.477], [-1.928, 3.843, -7.469], [-0.001, -0.008, -6.124], [-0.004, 3.846, -6.113], [-0.008, 7.696, -6.121], [-3.842, 7.698, -6.125], [0.0, 1.923, -4.76], [0.0, 5.77, -4.76], [-3.846, 5.77, -4.76], [-3.846, 9.616, -4.76], [-5.77, 5.77, -3.4], [1.923, 1.923, -3.4], [-1.923, 1.923, -3.4], [-1.923, 5.77, -3.4], [-5.77, 7.693, -2.04], [1.923, 3.846, -2.04], [-1.923, 3.846, -2.04], [-1.923, 7.693, -2.04], [0.0, 7.693, -0.68], [-3.846, 7.693, -0.68], [0.0, 0.0, -0.68], [0.0, 3.846, -0.68], [-3.846, 5.77, 0.68], [-3.846, 9.616, 0.68], [0.0, 1.923, 0.68], [0.0, 5.77, 0.68], [-1.923, 1.923, 2.04], [-1.923, 5.77, 2.04], [-1.923, 9.616, 2.04], [-5.77, 9.616, 2.04], [-1.923, 3.846, 3.4], [-1.923, 7.693, 3.4], [-5.77, 7.693, 3.4], [1.923, 3.846, 3.4], [0.0, 0.0, 4.76], [0.0, 3.846, 4.76], [-3.846, 3.846, 4.76], [-3.846, 7.693, 4.76], [-0.033, 1.914, 6.114], [0.008, 5.781, 6.117], [-3.877, 5.776, 6.129], [-3.869, 9.6, 6.116], [-1.928, 5.814, 7.453], [-1.937, 1.948, 7.517], [1.905, 1.916, 7.476], [-1.971, 9.634, 7.524], [-1.627, 3.973, 8.825], [1.951, 3.811, 8.831], [-1.893, 7.687, 8.872], [-5.861, 7.708, 8.914], [-3.927, 5.892, 10.117], [0.347, 6.711, 10.03], [-0.144, 1.968, 10.101], [-3.943, 9.573, 10.23], [-1.761, 7.508, 11.276], [-5.998, 7.735, 11.34], [1.421, 4.328, 11.245], [-1.341, 4.728, 11.331], [0.649, 6.698, 13.157], [-1.841, 9.468, 13.342], [-5.068, 8.942, 13.406], [-0.484, 0.464, 13.453], [-2.544, 6.201, 13.432], [0.036, 3.504, 13.528], [1.319, 2.341, 15.99], [-3.338, 10.631, 15.925], [-1.356, 4.847, 15.862], [1.827, 5.517, 15.821], [-3.873, 7.488, 15.835], [-0.644, 7.847, 15.704], [3.34, 4.321, 18.531], [-4.928, 8.886, 18.406], [0.675, 6.825, 18.407], [0.157, 3.682, 18.432], [-1.859, 9.329, 18.137], [-2.537, 6.276, 18.412]]}}, {"contact_face": "(111)", "contact_strains_percent": [6.1, 2.1], "area_angstrom2": 74.0, "formula": "Ag18Si91Y24", "electron_barrier_eV": 0.11, "hole_barrier_eV": 1.01, "interface_energy_J_per_m2": -0.33, "k_mesh": [6, 2, 1], "largest_force_eV_per_angstrom": 0.056, "relaxation_settled": true, "thickest_mixed_layer_angstrom": 5.2, "contact_atoms": 42, "contact_atoms_over_3.6_angstrom_from_the_semiconductors": 14, "structure_from_the_learned_potential": {"lattice_angstrom": [[3.846, 3.846, 0.0], [-11.539, 7.693, 0.0], [-0.616, -0.326, 38.006]], "species": ["Ag", "Ag", "Ag", "Y", "Y", "Y", "Ag", "Ag", "Ag", "Y", "Y", "Si", "Y", "Y", "Si", "Si", "Si", "Si", "Y", "Si", "Si", "Si", "Si", "Si", "Si", "Si", "Si", "Si", "Si", "Si", "Si", "Si", "Si", "Si", "Si", "Si", "Si", "Si", "Si", "Si", "Si", "Si", "Si", "Si", "Si", "Si", "Si", "Si", "Si", "Si", "Si", "Si", "Si", "Si", "Si", "Si", "Si", "Si", "Si", "Si", "Si", "Si", "Si", "Si", "Si", "Si", "Si", "Si", "Si", "Si", "Si", "Si", "Si", "Si", "Si", "Si", "Si", "Si", "Si", "Si", "Si", "Si", "Si", "Si", "Si", "Si", "Si", "Si", "Si", "Si", "Si", "Si", "Si", "Si", "Si", "Si", "Si", "Si", "Si", "Y", "Y", "Y", "Y", "Si", "Si", "Si", "Y", "Y", "Ag", "Ag", "Si", "Si", "Y", "Ag", "Ag", "Ag", "Ag", "Si", "Y", "Y", "Y", "Ag", "Ag", "Ag", "Y", "Y", "Y", "Ag", "Ag", "Ag", "Y", "Y", "Y"], "cartesian_positions_angstrom": [[-5.597, 4.314, -16.148], [-0.732, 2.898, -16.097], [-6.809, 9.703, -15.805], [0.334, 5.688, -15.345], [-9.855, 8.99, -15.081], [-4.447, 7.719, -14.948], [-3.699, 4.669, -14.202], [-7.692, 7.16, -14.191], [2.837, 4.065, -14.227], [-0.862, 3.084, -12.895], [-6.393, 9.652, -12.682], [0.712, 5.329, -12.626], [-1.957, 6.328, -12.574], [-5.92, 5.846, -12.311], [-10.537, 8.619, -12.095], [-4.14, 7.899, -11.747], [-3.525, 4.095, -11.635], [-8.284, 7.742, -11.571], [2.221, 3.694, -11.072], [0.129, 5.96, -10.363], [-3.858, 6.03, -10.221], [-7.893, 5.828, -10.193], [0.063, 2.105, -10.2], [-7.696, 9.402, -10.036], [-1.862, 5.845, -8.978], [-5.82, 5.819, -8.916], [-1.887, 1.917, -8.863], [-5.811, 9.55, -8.714], [-9.645, 9.566, -8.733], [-5.738, 3.875, -7.55], [-1.91, 3.9, -7.571], [1.917, 3.852, -7.459], [-5.756, 7.638, -7.421], [-9.652, 7.651, -7.412], [3.82, 3.849, -6.088], [-3.802, 7.679, -6.128], [-7.697, 7.685, -6.101], [-0.024, 3.857, -6.136], [-3.827, 3.862, -6.16], [0.0, 1.923, -4.76], [-7.693, 5.77, -4.76], [-7.693, 9.616, -4.76], [0.0, 5.77, -4.76], [-3.846, 5.77, -4.76], [-5.77, 9.616, -3.4], [-1.923, 5.77, -3.4], [-5.77, 5.77, -3.4], [1.923, 1.923, -3.4], [-1.923, 1.923, -3.4], [-9.616, 7.693, -2.04], [-1.923, 7.693, -2.04], [-5.77, 7.693, -2.04], [1.923, 3.846, -2.04], [-1.923, 3.846, -2.04], [-3.846, 7.693, -0.68], [0.0, 3.846, -0.68], [-3.846, 3.846, -0.68], [-7.693, 7.693, -0.68], [3.846, 3.846, -0.68], [-7.693, 5.77, 0.68], [0.0, 5.77, 0.68], [-3.846, 5.77, 0.68], [-7.693, 9.616, 0.68], [0.0, 1.923, 0.68], [-1.923, 5.77, 2.04], [1.923, 1.923, 2.04], [-1.923, 1.923, 2.04], [-5.77, 5.77, 2.04], [-5.77, 9.616, 2.04], [-1.923, 7.693, 3.4], [1.923, 3.846, 3.4], [-1.923, 3.846, 3.4], [-5.77, 7.693, 3.4], [-9.616, 7.693, 3.4], [0.0, 3.846, 4.76], [-7.693, 7.693, 4.76], [3.846, 3.846, 4.76], [-3.846, 3.846, 4.76], [-3.846, 7.693, 4.76], [-0.008, 5.76, 6.106], [-7.683, 9.631, 6.106], [0.014, 1.922, 6.148], [-3.86, 5.756, 6.123], [-7.706, 5.776, 6.132], [-1.931, 5.657, 7.455], [-5.786, 9.697, 7.485], [-5.782, 5.775, 7.49], [-1.954, 1.841, 7.471], [1.978, 1.992, 7.496], [-1.967, 7.583, 8.753], [-5.807, 7.783, 8.822], [-1.851, 3.716, 8.847], [-9.616, 7.792, 8.859], [1.981, 3.858, 8.964], [-3.855, 3.399, 10.122], [-3.868, 7.683, 10.23], [-7.749, 8.055, 10.295], [0.089, 0.624, 10.245], [0.063, 3.2, 10.329], [-5.764, 5.743, 10.769], [-1.973, 5.387, 11.217], [-6.032, 9.935, 11.554], [-2.054, 1.518, 11.939], [-4.32, 3.951, 12.417], [-7.408, 7.176, 12.568], [-0.216, 3.524, 12.838], [-3.698, 7.798, 13.184], [-9.559, 9.229, 13.343], [-0.5, 5.827, 13.994], [-5.564, 5.813, 14.184], [-7.417, 10.928, 14.11], [-6.383, 8.672, 14.179], [-2.966, 4.512, 14.925], [1.905, 4.429, 14.933], [-8.24, 6.426, 15.138], [-0.522, 2.913, 15.712], [-2.193, 7.447, 15.885], [-7.924, 9.262, 15.962], [-10.582, 8.136, 16.754], [-5.379, 7.416, 16.664], [-0.027, 5.684, 17.0], [1.865, 3.259, 17.596], [-8.244, 6.37, 17.987], [-3.299, 5.158, 17.873], [-7.371, 9.225, 18.94], [-2.329, 8.022, 18.832], [-1.034, 2.902, 18.874], [-10.33, 8.454, 19.789], [-5.253, 7.103, 19.811], [-0.147, 5.926, 19.868], [-8.209, 6.353, 20.96], [-3.308, 4.951, 20.946], [2.079, 3.674, 20.64]]}, "structure_relaxed_in_r2scan": {"lattice_angstrom": [[3.846, 3.846, 0.0], [-11.539, 7.693, 0.0], [-0.65, -0.352, 37.967]], "species": ["Ag", "Ag", "Ag", "Y", "Y", "Y", "Ag", "Ag", "Ag", "Y", "Y", "Si", "Y", "Y", "Si", "Si", "Si", "Si", "Y", "Si", "Si", "Si", "Si", "Si", "Si", "Si", "Si", "Si", "Si", "Si", "Si", "Si", "Si", "Si", "Si", "Si", "Si", "Si", "Si", "Si", "Si", "Si", "Si", "Si", "Si", "Si", "Si", "Si", "Si", "Si", "Si", "Si", "Si", "Si", "Si", "Si", "Si", "Si", "Si", "Si", "Si", "Si", "Si", "Si", "Si", "Si", "Si", "Si", "Si", "Si", "Si", "Si", "Si", "Si", "Si", "Si", "Si", "Si", "Si", "Si", "Si", "Si", "Si", "Si", "Si", "Si", "Si", "Si", "Si", "Si", "Si", "Si", "Si", "Si", "Si", "Si", "Si", "Si", "Si", "Y", "Y", "Y", "Y", "Si", "Si", "Si", "Y", "Y", "Ag", "Ag", "Si", "Si", "Y", "Ag", "Ag", "Ag", "Ag", "Si", "Y", "Y", "Y", "Ag", "Ag", "Ag", "Y", "Y", "Y", "Ag", "Ag", "Ag", "Y", "Y", "Y"], "cartesian_positions_angstrom": [[-5.6, 4.315, -16.141], [-0.751, 2.906, -16.084], [-6.857, 9.694, -15.792], [0.338, 5.726, -15.313], [-9.87, 8.986, -15.078], [-4.444, 7.734, -14.922], [-3.723, 4.738, -14.21], [-7.719, 7.148, -14.156], [2.838, 4.096, -14.244], [-0.818, 3.084, -12.916], [-6.403, 9.643, -12.694], [0.76, 5.356, -12.593], [-1.954, 6.298, -12.521], [-5.892, 5.841, -12.313], [-10.512, 8.623, -12.088], [-4.148, 7.911, -11.768], [-3.503, 4.064, -11.655], [-8.279, 7.739, -11.586], [2.224, 3.685, -11.048], [0.146, 5.983, -10.343], [-3.856, 6.007, -10.226], [-7.894, 5.827, -10.203], [0.029, 2.136, -10.226], [-7.683, 9.41, -10.042], [-1.859, 5.834, -8.982], [-5.812, 5.812, -8.92], [-1.892, 1.918, -8.837], [-5.802, 9.536, -8.712], [-9.653, 9.558, -8.752], [-5.748, 3.866, -7.557], [-1.914, 3.899, -7.56], [1.91, 3.838, -7.456], [-5.761, 7.624, -7.422], [-9.655, 7.647, -7.424], [3.818, 3.846, -6.09], [-3.806, 7.679, -6.128], [-7.704, 7.685, -6.103], [-0.026, 3.854, -6.13], [-3.837, 3.863, -6.162], [0.0, 1.923, -4.76], [-7.693, 5.77, -4.76], [-7.693, 9.616, -4.76], [0.0, 5.77, -4.76], [-3.846, 5.77, -4.76], [-5.77, 9.616, -3.4], [-1.923, 5.77, -3.4], [-5.77, 5.77, -3.4], [1.923, 1.923, -3.4], [-1.923, 1.923, -3.4], [-9.616, 7.693, -2.04], [-1.923, 7.693, -2.04], [-5.77, 7.693, -2.04], [1.923, 3.846, -2.04], [-1.923, 3.846, -2.04], [-3.846, 7.693, -0.68], [0.0, 3.846, -0.68], [-3.846, 3.846, -0.68], [-7.693, 7.693, -0.68], [3.846, 3.846, -0.68], [-7.693, 5.77, 0.68], [0.0, 5.77, 0.68], [-3.846, 5.77, 0.68], [-7.693, 9.616, 0.68], [0.0, 1.923, 0.68], [-1.923, 5.77, 2.04], [1.923, 1.923, 2.04], [-1.923, 1.923, 2.04], [-5.77, 5.77, 2.04], [-5.77, 9.616, 2.04], [-1.923, 7.693, 3.4], [1.923, 3.846, 3.4], [-1.923, 3.846, 3.4], [-5.77, 7.693, 3.4], [-9.616, 7.693, 3.4], [0.0, 3.846, 4.76], [-7.693, 7.693, 4.76], [3.846, 3.846, 4.76], [-3.846, 3.846, 4.76], [-3.846, 7.693, 4.76], [-0.0, 5.763, 6.105], [-7.686, 9.629, 6.107], [0.012, 1.92, 6.149], [-3.866, 5.76, 6.119], [-7.695, 5.774, 6.132], [-1.932, 5.662, 7.441], [-5.781, 9.692, 7.478], [-5.777, 5.772, 7.498], [-1.952, 1.835, 7.483], [1.976, 1.983, 7.503], [-1.954, 7.573, 8.76], [-5.816, 7.79, 8.823], [-1.861, 3.726, 8.831], [-9.616, 7.779, 8.867], [1.965, 3.847, 8.977], [-3.836, 3.399, 10.14], [-3.882, 7.697, 10.235], [-7.752, 8.065, 10.292], [0.083, 0.646, 10.228], [0.035, 3.18, 10.315], [-5.756, 5.73, 10.752], [-1.975, 5.401, 11.185], [-6.01, 9.906, 11.548], [-2.061, 1.522, 11.953], [-4.327, 3.966, 12.428], [-7.396, 7.182, 12.536], [-0.219, 3.532, 12.752], [-3.689, 7.761, 13.166], [-9.538, 9.261, 13.305], [-0.519, 5.8, 13.961], [-5.595, 5.832, 14.201], [-7.409, 10.965, 14.111], [-6.381, 8.657, 14.163], [-2.991, 4.51, 14.952], [1.893, 4.468, 14.923], [-8.218, 6.43, 15.173], [-0.489, 2.932, 15.741], [-2.204, 7.436, 15.882], [-7.912, 9.262, 15.963], [-10.565, 8.114, 16.759], [-5.392, 7.415, 16.679], [-0.063, 5.703, 17.01], [1.854, 3.243, 17.622], [-8.248, 6.363, 18.016], [-3.316, 5.173, 17.878], [-7.352, 9.22, 18.97], [-2.355, 8.041, 18.819], [-1.027, 2.888, 18.871], [-10.32, 8.437, 19.774], [-5.231, 7.123, 19.837], [-0.158, 5.938, 19.872], [-8.232, 6.361, 20.965], [-3.316, 4.953, 20.948], [2.053, 3.654, 20.63]]}}], "notes_on_the_results": {"notes": ["at electron barriers under 0.11 eV the Fermi level is inside r²SCAN's own conduction band, whose electrons may hold the barrier up", "in all of its cells the two crystals have mixed, so the interface isn't abrupt: the barrier there is that of the mixed layer found, and not of the contact's own crystal and face, and the interface energy includes the heat of that reaction, as far as this thin cell and short search let it go", "the search could add or remove atoms at the chemical potentials given, as if from a reservoir, and the interface energy includes what that gained; had the two crystals been their only source, with pure elements left over, the same cells would give −0.20 J/m², or less if those elements reacted in turn"]}, "run_times": ["structure search with the learned potential PET-MAD, 7 runs (98 to 219 atoms): 290 to 960 s each on 16 vCPUs (AMD EPYC, Intel Xeon).", "r²SCAN relaxation in our DFT code, 4 runs (98 to 162 atoms): 84 to 243 s each on 16 vCPUs (Intel Xeon).", "r²SCAN single point in our DFT code (98 atoms): 365 s on 16 vCPUs (Intel Xeon).", "r²SCAN single point in our DFT code, 3 runs (104 to 162 atoms): 115 to 534 s each on 16 vCPUs (Intel Xeon)."]}